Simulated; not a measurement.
{"formula": "Na3Rh(NO2)6", "space_group": "R-3m", "property": "elastic stiffness", "method": {"name": "r²SCAN, from the stresses under strains of about 1% with the atoms relaxed, at 0 K", "program": "dft", "known_error": "In our tests of r²SCAN on semiconductors and insulators without moments, the bulk modulus was typically 6% from the measured one (167 crystals), and the shear modulus 4%, mostly too high (57)."}, "notes": ["The constants are the independent ones, in Voigt's notation, with x along a and y in the plane of a and b.", "The first three moduli are a polycrystal's, as Hill's means of Reuss's and Voigt's bounds, and they give the sound speeds and the Debye temperature. The hydrostatic bulk modulus is a single crystal's, in the limit of zero pressure. The minimum conductivity is Cahill's estimate of what vibrations alone would carry in the same solid fully disordered, at high temperature, and isn't the crystal's.", "An elastically stable crystal can still have unstable vibrations.", "The remaining notes are on the crystal's structure and ground state.", "In our tests on compounds of Rh, Ir, Pd, Pt or Au with oxygen or a halogen, the gap in r²SCAN was typically 30 to 50% narrower than HSE06's, which may itself be too wide."], "structure": {"cell": {"a": 7.945, "c": 14.718}, "sites": [["Na", "3a", 0, 0, 0], ["Na", "6c", 0, 0, 0.2328], ["Rh", "3b", 0, 0, 0.5], ["N", "18h", 0.1259, 0.8741, 0.5773], ["O", "18h", 0.1244, 0.8756, 0.6607], ["O", "18h", 0.1283, 0.8717, 0.1291]], "relaxed_in": "r²SCAN", "starting_structure": "a measured one from the Crystallography Open Database"}, "values": {"bulk_modulus_GPa": 37.1, "shear_modulus_GPa": 17.9, "young_modulus_GPa": 46.3, "poisson_ratio": 0.29, "elastically_stable": true, "elastic_constants_GPa": {"C11": 59.3, "C12": 30.3, "C13": 23.5, "C33": 61.3, "C44": 23.7, "C14": 6.1}, "density_g_per_cm3": 2.77, "hydrostatic_bulk_modulus_GPa": 37.1, "bulk_modulus_bounds_GPa": [37.1, 37.1], "shear_modulus_bounds_GPa": [16.6, 19.2], "universal_anisotropy_index": 0.77, "bulk_over_shear_modulus": 2.07, "young_moduli_along_x_y_z_GPa": [38.0, 38.0, 49.0], "linear_compressibilities_along_x_y_z_per_TPa": [8.61, 8.61, 9.71], "longitudinal_sound_speed_km_per_s": 4.69, "transverse_sound_speed_km_per_s": 2.54, "mean_sound_speed_km_per_s": 2.84, "debye_temperature_K": 367, "minimum_lattice_thermal_conductivity_W_per_m_K": 1.0}, "ground_state": {"method": "r²SCAN", "program": "dft", "energy_above_hull_meV_per_atom": 65, "magnetic_order": "none"}, "run_times": {"this_property": ["r²SCAN relaxation in a fixed cell for the elastic constants, 5 runs (22 atoms, 80 k-points): from 11 s (2 steps) to 20 s (6 steps) on 16 vCPUs (AMD EPYC), summing to 81 s."]}}